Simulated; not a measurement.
{"formula": "BaSrFeO4", "space_group": "Cmcm", "property": "orbital make-up of the electronic states", "method": {"name": "r²SCAN+U (U = 2.5 eV on Fe), with Löwdin's projections of the states", "program": "our DFT code", "known_error": "In our tests on eleven compounds of Cr to Ni, VASP's U, which acts on other orbitals than our DFT code's, gave the d states 1 to 9 points more of the valence edge, in one made the lowest empty state another band's, and moved the d states' centre up by up to 0.4 eV and the anion's p down by up to 0.6 in the five where those were compared, while another choice of orbitals often changes a share by 10 to 60% of itself."}, "notes": ["Our DFT code projects the states on free atoms' orbitals, made orthogonal by Löwdin's method, and our own script averages over energy, so counts and shares are approximate.", "A shell's centre is the mean energy of the middle 80% of its filled states, over all its element's atoms, and its marks are the means around their 10% and 90% points. Its count includes its share of the bonds, so a formally empty shell has one too.", "What a shell has below the lowest energy that is counted, as in the 2s bands of N, O and F, is left out, so its count can be short.", "Energies are from the Fermi level, and states are counted down to −12 eV, or −17 for Ba 5p. A shell may have gaps between its marks, so its centre is a mean and needn't be a level. Weight in a distant band can pull a mark far out, and the centre too.", "The U lowers the filled states of the shell that it acts on and raises the empty ones, so these figures depend on its size.", "Densities of states are of both spins, and are converged to about 5%, except beside narrow peaks and in dips. Those at the Fermi level are averaged over about 0.1 eV, so beside a steep edge they take in its tail.", "The rest of the states lies in shells that aren't named, such as most elements' outer s, or in no orbital, as between the atoms. Most metals' empty p shells aren't projected on, so their neighbours' counts and shares take in part of that weight.", "The empty d shells of Ba and Sr are projected on for the shares, and not for the counts.", "The d shells of Ba and Sr are wide enough to take in part of the neighbours' states, so their weight at the Fermi level can be too high.", "These states are calculated without spin–orbit coupling, which would split Ba 5p.", "The remaining notes are on the crystal's structure and ground state.", "r²SCAN+U can choose the wrong magnetic order, or give one to a crystal that really has none."], "caution": "The crystal's structure or ground state is in some doubt; see the notes after the results.", "structure": {"cell": {"a": 5.57, "b": 12.766, "c": 5.572}, "sites": [["Ba", "4c", 0, 0.1026, 0.25], ["Sr", "4c", 0, 0.3871, 0.25], ["Fe", "4c", 0, 0.7479, 0.25], ["O", "4c", 0, 0.5943, 0.25], ["O", "4c", 0, 0.8973, 0.25], ["O", "8d", 0.25, 0.25, 0]], "relaxed_in": "r²SCAN+U (U = 2.5 eV on Fe)", "starting_structure": "a calculated one from the Alexandria database"}, "values": {"filled_shells": {"Ba 5p": {"electrons_per_atom": 5.8, "centre_eV": -11.0, "lower_mark_eV": -11.4, "upper_mark_eV": -9.2}, "Fe 3d": {"electrons_per_atom": 5.6, "centre_eV": -6.19, "lower_mark_eV": -7.4, "upper_mark_eV": -2.7}, "O 2p": {"electrons_per_atom": 5.2, "centre_eV": -2.52, "lower_mark_eV": -5.2, "upper_mark_eV": -1.1}}, "states_at_the_fermi_level_per_eV_per_atom": 0.081, "mean_states_per_eV_per_atom_in_ranges_from_the_fermi_level": {"−1.5 to 0 eV": 0.49, "−0.3 to 0 eV": 0.084, "0 to 0.3 eV": 0.089, "0 to 1.5 eV": 0.12}, "shares_at_the_fermi_level_percent": {"O 2p": 72, "Fe 3d": 21, "Ba 5d": 1, "Sr 4d": 1, "the rest": 5}, "states_at_the_fermi_level_per_eV_per_atom_of_its_element": {"Ba 5d": 0.008, "Sr 4d": 0.006, "Fe 3d": 0.12, "O 2p": 0.1}}, "ground_state": {"method": "r²SCAN+U", "program": "our DFT code", "energy_above_hull_meV_per_atom": 18, "magnetic_order": "ferromagnetic", "kind_of_order_is_decided_in_this_method": false}, "notes_on_the_results": {"notes": ["Within 1.5 eV of the Fermi level the density of states, per eV and atom and averaged over about 0.1 eV, is highest (1.19) at −1.45 eV. It stays above half of that from −2.73 to −0.88 eV, which reaches beyond those 1.5 eV. Within 1.5 eV of the Fermi level it is lowest (0.059) at +0.05 eV.", "The remaining notes are on the crystal's structure and ground state.", "The magnetic order is undecided, since the lowest states are too close to rank with confidence.", "The electrons with a U may settle in several states, and this is the lowest that a search found in this cell.", "The crystal comes out as a metal with its U, which suits insulators: a U favours moments, and an order of charges or orbitals that would open a gap can be missed."]}, "run_times": {"this_property": ["Our DFT code, r²SCAN+U single point with density of states, 2 runs (14 atoms, 7×7×7 k-mesh, 2,028-point k-mesh for the density of states, spin-polarised): 71 to 84 s each on 16 vCPUs (AMD EPYC).", "Of these, the runs added for the analysis of the shells (methods run: r²SCAN+U) used 19 vCPU-minutes.", "Of these, the runs added for the analysis of the Fermi level (methods run: r²SCAN+U) used 22 vCPU-minutes.", "A calculation may also rest on runs that weren't added for it."]}}